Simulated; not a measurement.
{"formula": "LaMg6In6", "space_group": "Immm", "property": "plasma frequency and Fermi velocity", "method": {"name": "r²SCAN", "program": "The DFT code and BoltzTraP2 26.3.1", "known_error": "In our tests on 28 metals, its plasma frequencies missed the measured ones by 13% in the median and were mostly too high, most of all in the magnets Fe and FeSn, at 1.7 and 2.6 times the measured."}, "notes": ["BoltzTraP2 interpolated the bands from 2178 irreducible k-points. The sums over the Fermi surface are at 300 K, without spin–orbit coupling. The plasma frequency is Drude's, unscreened. All electrons are taken to have one mean free path λ, which isn't calculated. Correlations that make electrons heavier are left out."], "structure": {"cell": {"a": 6.159, "b": 9.792, "c": 10.396}, "sites": [["La", "2a", 0, 0, 0], ["Mg", "4h", 0, 0.2597, 0.5], ["Mg", "8k", 0.25, 0.25, 0.25], ["In", "4g", 0, 0.3497, 0], ["In", "4i", 0, 0, 0.3446], ["In", "4j", 0.5, 0, 0.1732]], "relaxed_in": "r²SCAN", "starting_structure": "a calculated one from the Alexandria database"}, "values": {"plasma_frequency_eV": 4.45, "rms_fermi_velocity_1e5_m_per_s": 7.56, "resistivity_times_mean_free_path_1e-16_ohm_m2": 20.0, "lowest_plasma_frequency_eV": 3.92, "highest_plasma_frequency_eV": 4.9, "resistivity_times_mean_free_path_along_best_axis_1e-16_ohm_m2": 17.1, "resistivity_times_mean_free_path_along_worst_axis_1e-16_ohm_m2": 25.0}, "ground_state": {"method": "r²SCAN", "program": "dft", "energy_above_hull_meV_per_atom": 16, "magnetic_order": "none"}, "notes_on_the_results": {"notes": ["The plasma frequency is 4.90 eV along c, 4.48 along a and 3.92 along b, with a root mean square of 4.45. On their own k-mesh, these sums have 0.32 states per eV and atom at the Fermi level.", "The resistivity times λ is 17.1 × 10⁻¹⁶ Ω m² along c, 19.3 along a and 25.0 along b, with a harmonic mean of 20.0."]}, "run_times": {"this_property": ["r²SCAN single point with band energies, 10 runs (13 atoms, 160 k-points): from 12 s (bands at 51 k-points) to 50 s (bands at 1,089 k-points) on 16 vCPUs (AMD EPYC), summing to 5.4 min.", "BoltzTraP2, band interpolation and Boltzmann transport, 5 runs (13 atoms): from 5 s (7 bands, 51 irreducible k-points) to 34 s (8 bands, 2,178 irreducible k-points) on 4 vCPUs (AMD EPYC), summing to 61 s.", "Together these used 90 vCPU-minutes."]}}